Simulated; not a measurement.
{"formula": "Sm3FeAlS7", "space_group": "P6_3", "property": "phonon spectrum", "method": {"name": "harmonic phonons by finite displacements in r²SCAN", "program": "Our DFT code for the forces and phonopy 4.13 for the interpolation, with our own scripts for the force constants and sums", "known_error": "In our tests of r²SCAN on magnetic insulators, mostly with a U, the highest optical frequency at Γ, without any longitudinal shift, was typically 1% from the measured one and at worst 35% (17 crystals), and the entropy, which lacks the spins' part, up to 22% too low (4)."}, "notes": ["The force constants are from frozen waves at 8 distinct wavevectors, on a superlattice that is at least 12 Å across.", "Its magnetic state has less symmetry than its space group, as has any distortion that comes with it, which can split modes, and where it makes two kinds of one named point, the softer is listed.", "The LO–TO splitting is from Born charges and ε∞ found by perturbation theory in our DFT code with PBEsol+U, on the crystal as relaxed in PBEsol+U, with a U of 3.5 eV on Fe, so the longitudinal modes and the highest frequency are less sure than the rest.", "The optical frequencies at Γ are without the shift of the longitudinal modes.", "The sums over the modes are given whether or not the crystal survives to each temperature, and leave out anharmonicity, thermal expansion and the spins' part.", "The sums also lack the part of the 4f electrons that are held in the core.", "An instability between the calculated wavevectors could be missed, as could a weak one to a uniform strain.", "The Debye temperature is that of a Debye spectrum with the same mean frequency, and can lie far from the usual one, which rests on the sound waves.", "The dispersion's lines are in the reciprocal axes of the conventional cell, and run from Γ up to the wave that doubles the primitive cell. A point with * is interpolated, which is least sure for the lowest branches, and can make a real mode imaginary. At ζ = 0 the longitudinal modes have their shift for that direction. The moments make some equivalent directions unlike. Each line is only one of those, and its indices don't say which.", "Our tests of these vibrations against measurement had no crystal with a partly filled 4f shell in the core.", "The remaining notes are on the crystal's structure and ground state.", "Sm is calculated as trivalent, with its 4f electrons held in the core, so their moment and levels are left out. Its PAW file is pslibrary's, regenerated with an added f projector that was set by agreement with VASP.", "Sm's empty 4f level may really lie below the conduction band, and narrow the gap.", "r²SCAN can choose the wrong magnetic order, or give one to a crystal that really has none."], "caution": "The crystal's structure or ground state is in some doubt; see the notes after the results.", "values": {"has_imaginary_modes": false, "highest_frequency_cm-1": 493, "optical_frequencies_at_gamma_cm-1": [48, 66, 72, 74, 76, 79, 85, 86, 86, 90, 91, 91, 97, 98, 104, 111, 128, 132, 133, 142, 144, 149, 150, 160, 165, 167, 167, 175, 183, 183, 191, 191, 194, 202, 203, 203, 205, 209, 222, 224, 227, 230, 233, 240, 240, 241, 243, 249, 259, 259, 261, 266, 269, 270, 274, 282, 287, 290, 294, 296, 298, 360, 362, 435, 436, 450, 451, 476, 480], "highest_longitudinal_frequency_at_gamma_cm-1": 491, "frequencies_at_zone_boundary_cm-1": {"M": [37, 45, 51, 53, 57, 66, 73, 73, 77, 80, 84, 89, 92, 92, 94, 94, 99, 106, 109, 113, 127, 138, 142, 146, 150, 151, 160, 162, 168, 174, 178, 184, 186, 189, 193, 193, 198, 201, 206, 214, 220, 221, 226, 227, 235, 236, 238, 240, 241, 245, 246, 254, 259, 266, 270, 274, 276, 284, 288, 288, 294, 296, 297, 300, 361, 361, 436, 447, 451, 455, 477, 479], "A": [52, 52, 57, 57, 61, 61, 66, 66, 69, 69, 87, 87, 95, 95, 96, 96, 104, 104, 117, 117, 129, 129, 139, 139, 149, 149, 152, 152, 184, 184, 188, 188, 191, 191, 197, 197, 206, 206, 208, 208, 214, 214, 218, 218, 235, 235, 240, 240, 246, 246, 248, 248, 258, 258, 267, 267, 278, 278, 285, 285, 291, 291, 299, 299, 367, 367, 442, 442, 444, 444, 491, 491], "L": [52, 52, 60, 60, 63, 63, 70, 70, 73, 73, 85, 85, 88, 88, 95, 95, 104, 104, 113, 113, 132, 132, 139, 139, 150, 150, 154, 154, 185, 185, 189, 189, 195, 195, 199, 199, 201, 201, 209, 209, 215, 215, 218, 218, 230, 230, 236, 236, 242, 242, 250, 250, 261, 261, 268, 268, 277, 277, 286, 286, 290, 290, 301, 301, 367, 367, 442, 442, 444, 444, 489, 489]}, "dispersion_cm-1": {"(ζ, 0, 0)": {"ζ = 0": [0, 0, 0, 48, 66, 72, 74, 76, 79, 85, 86, 87, 90, 91, 91, 97, 98, 104, 111, 128, 132, 133, 144, 149, 150, 152, 160, 166, 167, 170, 175, 183, 184, 191, 191, 200, 202, 203, 205, 209, 219, 224, 227, 230, 232, 233, 240, 240, 241, 243, 249, 259, 260, 261, 267, 269, 274, 282, 287, 290, 293, 294, 298, 304, 360, 362, 436, 450, 450, 451, 476, 480], "ζ = 1/4*": [26, 27, 40, 52, 67, 69, 73, 74, 77, 83, 86, 88, 90, 91, 94, 95, 99, 99, 113, 124, 129, 133, 143, 147, 150, 151, 159, 167, 167, 171, 174, 183, 187, 191, 193, 198, 200, 203, 204, 211, 219, 223, 227, 228, 232, 235, 240, 240, 242, 243, 246, 255, 258, 265, 268, 272, 275, 283, 287, 289, 293, 296, 299, 304, 360, 362, 436, 447, 451, 453, 476, 480], "ζ = 1/2": [40, 45, 48, 51, 68, 69, 74, 75, 78, 81, 85, 90, 90, 91, 94, 95, 97, 99, 107, 121, 130, 132, 142, 145, 145, 151, 159, 166, 168, 173, 176, 181, 190, 191, 194, 195, 199, 202, 204, 213, 221, 221, 226, 227, 234, 236, 238, 242, 242, 243, 243, 253, 256, 263, 272, 272, 276, 284, 286, 290, 294, 296, 300, 304, 361, 361, 436, 446, 451, 454, 477, 479]}, "(ζ, ζ, 0)": {"ζ = 0": [0, 0, 0, 48, 66, 72, 74, 76, 79, 85, 86, 87, 90, 91, 91, 97, 98, 104, 112, 128, 132, 133, 143, 149, 150, 152, 160, 166, 167, 168, 175, 183, 184, 191, 191, 202, 203, 203, 205, 209, 218, 224, 227, 230, 230, 233, 240, 240, 241, 243, 249, 259, 259, 261, 266, 269, 274, 282, 287, 290, 293, 294, 297, 305, 360, 362, 436, 450, 450, 451, 476, 480], "ζ = 1/3*": [44, 47, 51, 56, 59, 62, 70, 74, 81, 83, 84, 89, 90, 92, 95, 97, 98, 102, 108, 120, 128, 134, 141, 143, 147, 150, 160, 164, 168, 174, 180, 180, 189, 190, 192, 198, 199, 199, 210, 215, 219, 221, 223, 228, 233, 237, 239, 240, 241, 242, 243, 253, 259, 261, 272, 274, 276, 284, 286, 290, 295, 297, 300, 301, 361, 361, 436, 449, 449, 455, 478, 478], "ζ = 1/2": [37, 45, 51, 53, 57, 66, 73, 73, 77, 80, 84, 89, 92, 92, 94, 94, 99, 106, 109, 113, 127, 138, 142, 146, 150, 151, 160, 162, 168, 174, 178, 184, 186, 189, 193, 193, 198, 201, 206, 214, 220, 221, 226, 227, 235, 236, 238, 240, 241, 245, 246, 254, 259, 266, 270, 274, 276, 284, 288, 288, 294, 296, 297, 300, 361, 361, 436, 447, 451, 455, 477, 479]}, "(0, 0, ζ)": {"ζ = 0": [0, 0, 0, 49, 66, 72, 74, 76, 79, 85, 86, 86, 90, 91, 91, 97, 98, 104, 111, 128, 132, 133, 142, 144, 149, 150, 162, 165, 167, 168, 183, 183, 188, 191, 194, 202, 203, 203, 204, 209, 222, 224, 224, 230, 230, 236, 240, 240, 241, 243, 249, 259, 259, 261, 266, 270, 274, 274, 283, 288, 294, 296, 298, 301, 361, 362, 435, 436, 450, 451, 480, 491], "ζ = 1/4*": [33, 37, 54, 61, 63, 63, 66, 71, 72, 73, 80, 86, 88, 91, 95, 101, 104, 107, 108, 126, 129, 131, 145, 146, 147, 149, 152, 160, 174, 178, 184, 186, 189, 190, 198, 200, 203, 205, 207, 208, 217, 219, 223, 227, 230, 233, 238, 239, 244, 245, 249, 255, 258, 263, 263, 269, 274, 277, 282, 292, 294, 294, 297, 297, 365, 365, 437, 439, 447, 449, 485, 492], "ζ = 1/2": [52, 52, 57, 57, 61, 61, 66, 66, 69, 69, 87, 87, 95, 95, 96, 96, 104, 104, 117, 117, 129, 129, 139, 139, 149, 149, 152, 152, 184, 184, 188, 188, 191, 191, 197, 197, 206, 206, 208, 208, 214, 214, 218, 218, 235, 235, 240, 240, 246, 246, 248, 248, 258, 258, 267, 267, 278, 278, 285, 285, 291, 291, 299, 299, 367, 367, 442, 442, 444, 444, 491, 491]}}, "density_of_states": {"bin_width_cm-1": 25, "percent_of_modes": [0, 2, 9, 11, 5, 7, 5, 10, 10, 11, 7, 9, 1, 0, 3, 0, 0, 5, 1, 3]}, "mean_frequency_cm-1": 205, "mean_frequency_by_element_cm-1": {"Sm": 102, "Fe": 134, "Al": 341, "S": 239}, "debye_temperature_of_the_mean_frequency_K": 393, "widest_gap_cm-1": 68, "branch_groups": [{"branches": 64, "range_cm-1": [0, 305], "kinetic_energy_percent": {"S": 59, "Sm": 28}}, {"branches": 2, "range_cm-1": [360, 367], "kinetic_energy_percent": {"S": 99}}, {"branches": 4, "range_cm-1": [435, 455], "kinetic_energy_percent": {"Al": 57, "S": 42}}, {"branches": 2, "range_cm-1": [476, 493], "kinetic_energy_percent": {"Al": 62, "S": 38}}], "zero_point_energy_meV_per_atom": 38.1, "vibrational_free_energy_meV_per_atom": {"50 K": 38, "100 K": 34, "200 K": 17, "298 K": -10, "600 K": -134, "1000 K": -357}, "vibrational_entropy_J_per_K_mol_atoms": {"50 K": 3.2, "100 K": 9.9, "200 K": 21.9, "298 K": 30.6, "600 K": 47.1, "1000 K": 59.6}, "isochoric_heat_capacity_J_per_K_mol_atoms": {"50 K": 6.1, "100 K": 13.6, "200 K": 20.4, "298 K": 22.6, "600 K": 24.3, "1000 K": 24.7}, "isochoric_specific_heat_at_298_K_J_per_g_K": 0.358, "mean_on_site_force_constant_N_per_m": {"Sm": 118, "Fe": 67, "Al": 219, "S": 122}, "rms_displacement_along_one_axis_at_298_K_Å": {"Sm": 0.093, "Fe": 0.109, "Al": 0.089, "S": 0.092}, "rms_displacement_along_one_axis_at_0_K_Å": {"Sm": 0.037, "Fe": 0.051, "Al": 0.05, "S": 0.051}, "rms_displacement_by_axis_at_298_K_Å": {"Sm": {"c": 0.095, "perpendicular to c": 0.092}, "Fe": {"c": 0.096, "perpendicular to c": 0.114}, "Al": {"c": 0.079, "perpendicular to c": 0.094}, "S": {"c": 0.092, "perpendicular to c": 0.092}}}, "structure": {"cell": {"a": 9.79, "c": 6.169}, "sites": [["Sm", "6c", 0.1528, 0.377, 0], ["Fe", "2a", 0, 0, 0.3202], ["Al", "2b", "1/3", "2/3", 0.4231], ["S", "2b", "1/3", "2/3", 0.784], ["S", "6c", 0.0935, 0.5714, 0.2738], ["S", "6c", 0.0985, 0.2347, 0.5797]], "relaxed_in": "r²SCAN", "starting_structure": "a calculated one from the Materials Project"}, "ground_state": {"method": "r²SCAN", "program": "our DFT code", "energy_above_hull_meV_per_atom": 3, "magnetic_order_without_4f_moments": "antiferromagnetic"}, "notes_on_the_results": {"notes": ["The zone's boundary is listed only where a wave doubles the cell. The softest mode there has 75% of its kinetic energy on Sm and 21% on S, and moves the atoms mostly perpendicular to c. Sm moves furthest.", "The forces are those of its calculated antiferromagnetic order at 0 K.", "The remaining notes are on the crystal's structure and ground state.", "A distortion to a lower symmetry strains the crystal by up to 0.5% and shifts atoms by up to 0.04 Å, which is averaged out in the structure that is given.", "Without a U, the gap in r²SCAN of a compound with moments on an open d shell can be several times too narrow."]}, "run_times": {"this_property": ["Our DFT code, r²SCAN single point, 325 runs (spin-polarised): from 75 s (24 atoms, 128 k-points) to 9.4 min (48 atoms, 64 k-points) on 16 vCPUs (AMD EPYC), summing to 25 h.", "Our DFT code, PBEsol+U single point, 4 runs (24 atoms, spin-polarised): from 19 s (12 k-points, light settings) to 81 s (24 k-points) on 4 vCPUs, summing to 2.7 min.", "Our DFT code, PBEsol+U search for the lowest filling of the orbitals, 2 runs (24 atoms, 9 k-points, spin-polarised, light settings): 31 to 54 s each on 4 vCPUs (Intel Xeon).", "Our DFT code, PBEsol+U relaxation, 2 runs (24 atoms, spin-polarised): 24 s (80 k-points, 2 steps) and 51 s (24 k-points, 13 steps) on one H100 GPU.", "Our DFT code, PBEsol+U single point with band energies (24 atoms, 80 k-points, bands at 107 k-points, spin-polarised): 2.4 min on 16 vCPUs (AMD EPYC).", "Our DFT code, PBEsol+U single point with band energies, 2 runs (24 atoms, 80 k-points, spin-polarised): 10 min (bands at 96 k-points) and 15 min (bands at 60 k-points) on 4 vCPUs (Intel Xeon).", "Our DFT code, PBEsol+U DFPT permittivity and Born charges with their ground state (24 atoms, 36 k-points, 288-point k-mesh for the field's response in a reduced basis, spin-polarised): 6.5 min on one H100 GPU.", "phonopy, phonon spectrum and thermal properties from given force constants (24 atoms): 5 s on 4 vCPUs (AMD EPYC).", "phonopy, phonon density of states from given force constants (24 atoms): 3 s on 4 vCPUs (AMD EPYC).", "phonopy, phonon dispersion from given force constants (24 atoms): 2 s on 4 vCPUs (AMD EPYC).", "Together these used 399 vCPU-hours and 7.8 min of an H100."]}}